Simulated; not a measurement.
{"subject": "Diffusion of Mo along the coincidence interface of Cu(111) with N-terminated WC-type TaN(0001)", "series": ["Solutes and the host's own atoms diffusing along the coincidence interface of Cu(111) with N-terminated WC-type TaN(0001), in which the moving element changes", "Diffusion of Mo along interfaces of Cu (fcc), in which the liner or cap changes"], "method": "Plane-wave PAW r²SCAN, at a cutoff of 510 eV, with no spin–orbit coupling, zero-point energy, tunnelling or entropy. The periodic cell has 147 sites and one defect, 8.8 Å from its images. Its size is fixed, as are the atoms at its second interface, 14.0 Å away through the Cu and 9.9 Å on the other side. The perfect crystal's cell has 108 sites, and meshes that are about as dense. A learned potential proposed the defect's forms and the hops between them, some of several atoms at once, from 4.5 Å into the Cu, where heights are negative, to 1.0 Å beyond the interface. The guest wasn't tried on the sites of the TaN or inside that, where it may lie lower. An optimiser of ours then relaxed on r²SCAN's forces the forms that might be lowest, and the forms and saddles of the lowest routes, aiming at 0.03 eV/Å, on 6 k-points and with a Gaussian smearing of 0.25 eV. It passed by those of the host's hops that the potential, corrected by the case's DFT results, put about 0.3 eV or more under their route's top. Hops in which atoms pass from site to site in a ring round the cell were left out. Each relaxed hop was traced from end to end, in steps that move no atom by more than about 1 Å, so a short one may have no points but its ends and its top. No frequencies were calculated. Each energy is a single point on 35 k-points, with a search for lower electronic states, extrapolated from a smearing of 0.15 eV. There the program solves a few k-points and interpolates to the rest, and the search's trials take a coarser mesh. The other methods are such single points on r²SCAN's deciding structures, on 35 k-points, scaled to their own volume of Cu: PBEsol (480 eV, lengths × 0.9964) and RPBE (480 eV, lengths × 1.0269). Lengths, charges and moments are r²SCAN's. A route is a chain of hops that carries Mo on without end, at least partly along the named direction, and its migration barrier is its highest point over that defect's lowest form. A guest and its vacancy or extra atom travel together, within about half the cell's width, so routes on which they part are left out. Each activation energy counts from the lowest state in its own cell, so where the interface binds the mover it can have a higher one than the crystal and still carry more. An activation energy adds the cost of forming that defect from the lowest state of Mo in the same cell, with the host's atoms taken from or given to the perfect crystal.", "known_errors": "In random cases without a gap, a second search, twice as hard and on another potential, changed the easiest direction's value by 0.03 eV on average (2% of the mean value), and by over 0.1 eV in 4 of 32, and the other direction's by 0.02 eV on average (1% of the mean value), and by over 0.1 eV in 3 of 32. In tests, mostly of metals' grain boundaries, a new search in a cell of about twice the area changed the easiest direction's value by 0.15 eV on average (8% of the mean value), and by over 0.1 eV in 7 of 12, and the other direction's by 0.13 eV on average (6% of the mean value), and by over 0.1 eV in 3 of 11. One ordered boundary or interface at 0 K isn't a real one, which is more disordered and has many routes.", "lab_check": "This sort missed its lab check, of activation energies along wires' interfaces. Differences between liners or caps were off by 0.39 eV, or 128% of their measured size. Real liners and caps are often amorphous, and ours are crystals.", "clean_interface": {"method": "r²SCAN", "surface_cells_of_wire_and_partner": [4, 3], "angle_between_their_shortest_lattice_vectors_deg": 30.0, "wire_strain_percent": 0, "partner_principal_strains_percent": [-0.6, -0.6], "wire_thickness_A": 14.0, "partner_thickness_A": 9.9, "wire_atoms_in_a_full_layer": 12, "wire_atoms_added_at_the_interface": 0, "wires_outer_layers": [{"atoms": 12, "spacing_from_the_partners_first_layer_A": 1.65}], "pairs_across_the_interface": {"Cu-N": {"shortest_A": 1.88, "within_2.44_A": {"pairs_per_nm2": 31.6, "mean_A": 2.1}}, "Cu-Ta": {"shortest_A": 2.92, "within_3.62_A": {"pairs_per_nm2": 40.6, "mean_A": 3.34}}}, "work_of_parting_one_layer_within_the_wire_J_m2": 3.32, "found_by": "learned potentials' searches over translations and the number of the wire's atoms, with the lowest forms relaxed in r²SCAN. The orientation and termination were chosen, and the interface was kept sharp."}, "doubts": ["Some of these results are doubtful; see the notes after them."], "in_the_perfect_crystal": [{"defect": "Mo on a site", "searched": {"PET-MAD": {"starts": 5, "forms": 1}, "r²SCAN": {"forms": 1}}, "forms": [{"form": "A", "Mo": {"neighbours_A": {"Cu": [2.57, 2.57, 2.57, 2.57, 2.57, 2.57, 2.57, 2.57, 2.57, 2.57, 2.57, 2.57]}, "next_atom_beyond_those_A": 3.57, "Voronoi_volume_A3": 12.0, "from_the_nearest_Cu_site_A": 0.0, "Bader_charge_e": 0.55, "moment_muB": 0.0}, "over_the_lowest_form_eV": {"r²SCAN": 0.0}}], "lowest_form_over_the_lowest_state_of_Mo_here_eV": {"r²SCAN": 0.0, "PBEsol": 0.0, "RPBE": 0.0}}, {"defect": "Mo in place of Cu, with one Cu vacancy", "searched": {"PET-MAD": {"starts": 20, "forms": 6, "paths": 9}, "r²SCAN": {"forms": 6, "paths": 2}}, "forms": [{"form": "A", "Mo": {"neighbours_A": {"Cu": [2.56, 2.57, 2.57, 2.57, 2.57, 2.57, 2.57, 2.58, 2.58, 2.58, 2.58, 2.58]}, "next_atom_beyond_those_A": 3.56, "Voronoi_volume_A3": 12.1, "from_the_nearest_Cu_site_A": 0.02, "Bader_charge_e": 0.55, "moment_muB": 0.0}, "emptiest_Cu_site_before_it_was_emptied": {"neighbours_A": {"Cu": [2.53, 2.53, 2.53, 2.53, 2.53, 2.53, 2.53, 2.53, 2.53, 2.53, 2.53, 2.53]}, "next_atom_beyond_those_A": 3.58, "Voronoi_volume_A3": 11.4}, "nearest_atom_to_that_site_now_A": 2.47, "Mo_to_that_A": 4.36, "over_the_lowest_form_eV": {"r²SCAN": 0.0}}, {"form": "B", "Mo": {"neighbours_A": {"Cu": [2.56, 2.57, 2.57, 2.57, 2.57, 2.57, 2.57, 2.57, 2.57, 2.57, 2.57, 2.57]}, "next_atom_beyond_those_A": 3.57, "Voronoi_volume_A3": 12.0, "from_the_nearest_Cu_site_A": 0.0, "Bader_charge_e": 0.54, "moment_muB": 0.06}, "emptiest_Cu_site_before_it_was_emptied": {"neighbours_A": {"Cu": [2.53, 2.53, 2.53, 2.53, 2.53, 2.53, 2.53, 2.53, 2.53, 2.53, 2.53, 2.53]}, "next_atom_beyond_those_A": 3.58, "Voronoi_volume_A3": 11.4}, "nearest_atom_to_that_site_now_A": 2.49, "Mo_to_that_A": 3.58, "over_the_lowest_form_eV": {"r²SCAN": 0.06}}, {"form": "C", "Mo": {"neighbours_A": {"Cu": [2.53, 2.53, 2.53, 2.53, 2.57, 2.57, 2.61, 2.61, 2.61, 2.61, 2.63]}, "next_atom_beyond_those_A": 3.44, "Voronoi_volume_A3": 13.1, "from_the_nearest_Cu_site_A": 0.12, "Bader_charge_e": 0.57, "moment_muB": 0.87}, "emptiest_Cu_site_before_it_was_emptied": {"neighbours_A": {"Cu": [2.53, 2.53, 2.53, 2.53, 2.53, 2.53, 2.53, 2.53, 2.53, 2.53, 2.53, 2.53]}, "next_atom_beyond_those_A": 3.58, "Voronoi_volume_A3": 11.4}, "nearest_atom_to_that_site_now_A": 2.4, "Mo_to_that_A": 2.4, "over_the_lowest_form_eV": {"r²SCAN": 0.06}}, {"form": "D", "Mo": {"neighbours_A": {"Cu": [2.56, 2.56, 2.57, 2.57, 2.57, 2.57, 2.58, 2.58, 2.58, 2.58, 2.59, 2.6]}, "next_atom_beyond_those_A": 3.56, "Voronoi_volume_A3": 12.1, "from_the_nearest_Cu_site_A": 0.02, "Bader_charge_e": 0.55, "moment_muB": 0.46}, "emptiest_Cu_site_before_it_was_emptied": {"neighbours_A": {"Cu": [2.53, 2.53, 2.53, 2.53, 2.53, 2.53, 2.53, 2.53, 2.53, 2.53, 2.53, 2.53]}, "next_atom_beyond_those_A": 3.58, "Voronoi_volume_A3": 11.4}, "nearest_atom_to_that_site_now_A": 2.43, "Mo_to_that_A": 5.03, "over_the_lowest_form_eV": {"r²SCAN": 0.07}}], "lowest_form_over_the_lowest_state_of_Mo_here_eV": {"r²SCAN": 1.12, "PBEsol": 1.21, "RPBE": 0.97}, "main_hops": [{"hop": 1, "between_forms": ["C", "C"], "atoms_that_move_A": [["Mo", 2.28]], "Mo_at_the_top": {"neighbours_A": {"Cu": [2.43, 2.43, 2.43, 2.44, 2.75, 2.76, 2.76, 2.76]}, "next_atom_beyond_those_A": 3.27, "Voronoi_volume_A3": 15.1, "Bader_charge_e": 0.64, "moment_muB": 1.7}, "top_over_its_two_ends_eV": {"r²SCAN": [0.79, 0.79]}, "top_over_the_lowest_form_eV": {"r²SCAN": 0.86}}], "lowest_route_in_any_direction": {"hops_in_a_repeat": 5, "repeat_A": 2.53, "highest_hop": 1, "migration_barrier_eV": {"r²SCAN": 0.86, "PBEsol": 0.96, "RPBE": 0.9}}}, {"defect": "Mo as an interstitial, or on a site beside an interstitial Cu atom", "not_calculated": "The learned potential put this defect's forms, and any routes that it found, over 1 eV above another's."}], "at_the_interface": [{"defect": "Mo on a site", "searched": {"PET-MAD": {"starts": 20, "forms": 4}, "r²SCAN": {"forms": 1}}, "forms": [{"form": "A", "Mo": {"height_A": -0.22, "neighbours_A": {"N": [1.95, 1.96, 2.04]}, "next_atom_beyond_those_A": 2.57, "Voronoi_volume_A3": 11.1, "from_the_nearest_Cu_site_A": 0.91, "Bader_charge_e": 1.38, "moment_muB": 0.0}, "over_the_lowest_form_eV": {"r²SCAN": 0.0}}], "lowest_form_over_the_lowest_state_of_Mo_here_eV": {"r²SCAN": 0.0, "PBEsol": 0.0, "RPBE": 0.06}}, {"defect": "Mo in place of Cu, with one Cu vacancy", "searched": {"PET-MAD": {"starts": 96, "forms": 61, "paths": 492}, "r²SCAN": {"forms": 10, "paths": 7, "further_tops_looked_at": 4}}, "forms": [{"form": "A", "Mo": {"height_A": -0.23, "neighbours_A": {"N": [1.92, 1.94, 2.03]}, "next_atom_beyond_those_A": 2.53, "Voronoi_volume_A3": 11.9, "from_the_nearest_Cu_site_A": 0.89, "Bader_charge_e": 1.45, "moment_muB": 0.0}, "emptiest_Cu_site_before_it_was_emptied": {"height_A": -0.77, "neighbours_A": {"N": [2.13, 2.14]}, "next_atom_beyond_those_A": 2.48, "Voronoi_volume_A3": 10.9}, "nearest_atom_to_that_site_now_A": 2.16, "Mo_to_that_A": 2.32, "over_the_lowest_form_eV": {"r²SCAN": 0.0}}, {"form": "B", "Mo": {"height_A": -0.21, "neighbours_A": {"N": [1.95, 1.96, 2.01]}, "next_atom_beyond_those_A": 2.57, "Voronoi_volume_A3": 11.3, "from_the_nearest_Cu_site_A": 0.94, "Bader_charge_e": 1.42, "moment_muB": 0.0}, "emptiest_Cu_site_before_it_was_emptied": {"height_A": -0.77, "neighbours_A": {"N": [2.13, 2.14]}, "next_atom_beyond_those_A": 2.48, "Voronoi_volume_A3": 10.9}, "nearest_atom_to_that_site_now_A": 1.98, "Mo_to_that_A": 4.74, "host_atoms_well_off_their_sites": 1, "over_the_lowest_form_eV": {"r²SCAN": 0.02}}, {"form": "C", "Mo": {"height_A": -0.23, "neighbours_A": {"N": [1.93, 1.94, 2.04]}, "next_atom_beyond_those_A": 2.52, "Voronoi_volume_A3": 12.0, "from_the_nearest_Cu_site_A": 0.88, "Bader_charge_e": 1.45, "moment_muB": -0.0}, "emptiest_Cu_site_before_it_was_emptied": {"height_A": -0.77, "neighbours_A": {"N": [2.13, 2.14]}, "next_atom_beyond_those_A": 2.48, "Voronoi_volume_A3": 10.9}, "nearest_atom_to_that_site_now_A": 2.16, "Mo_to_that_A": 2.29, "over_the_lowest_form_eV": {"r²SCAN": 0.06}}, {"form": "D", "Mo": {"height_A": -0.21, "neighbours_A": {"N": [1.92, 1.97, 2.04]}, "next_atom_beyond_those_A": 2.6, "Voronoi_volume_A3": 11.1, "from_the_nearest_Cu_site_A": 0.91, "Bader_charge_e": 1.41, "moment_muB": 0.0}, "emptiest_Cu_site_before_it_was_emptied": {"height_A": -0.77, "neighbours_A": {"N": [2.13, 2.14]}, "next_atom_beyond_those_A": 2.48, "Voronoi_volume_A3": 10.9}, "nearest_atom_to_that_site_now_A": 1.95, "Mo_to_that_A": 2.94, "over_the_lowest_form_eV": {"r²SCAN": 0.32}}], "lowest_form_over_the_lowest_state_of_Mo_here_eV": {"r²SCAN": 0.08, "PBEsol": 0.22, "RPBE": 0.0}, "main_hops": [{"hop": 1, "between_forms": ["C", "D"], "atoms_that_move_A": [["Mo", 2.74], ["Cu", 1.1], ["Cu", 1.0], ["Cu", 0.96], ["Cu", 0.95], ["Cu", 0.89], ["Cu", 0.88], ["Cu", 0.86], ["Cu", 0.84], ["Cu", 0.83]], "Mo_at_the_top": {"height_A": -0.64, "neighbours_A": {"N": [1.93, 2.15]}, "next_atom_beyond_those_A": 2.39, "Voronoi_volume_A3": 13.4, "Bader_charge_e": 1.25, "moment_muB": 1.37}, "top_over_its_two_ends_eV": {"r²SCAN": [2.09, 1.83]}, "top_over_the_lowest_form_eV": {"r²SCAN": 2.15}}], "lowest_route_along_[-101]": {"highest_hop": 1, "migration_barrier_eV": {"r²SCAN": 2.15, "PBEsol": 2.25, "RPBE": 2.42}}, "lowest_route_along_[1-21]": {"highest_hop": 1, "migration_barrier_eV": {"r²SCAN": 2.15, "PBEsol": 2.25, "RPBE": 2.42}}}, {"defect": "Mo as an interstitial, or on a site beside an interstitial Cu atom", "not_calculated": "The learned potential put this defect's forms, and any routes that it found, over 1 eV above another's."}], "result": {"in the perfect crystal": {"carried_in_r²SCAN_by": "Mo in place of Cu, with one Cu vacancy", "activation_energy_eV": {"r²SCAN": 1.97, "PBEsol": 2.17, "RPBE": 1.88}}, "along [-101]": {"carried_in_r²SCAN_by": "Mo in place of Cu, with one Cu vacancy", "activation_energy_eV": {"r²SCAN": 2.23, "PBEsol": 2.47, "RPBE": 2.42}}, "along [1-21]": {"carried_in_r²SCAN_by": "Mo in place of Cu, with one Cu vacancy", "activation_energy_eV": {"r²SCAN": 2.23, "PBEsol": 2.47, "RPBE": 2.42}}, "segregation_energy_eV_negative_if_bound": {"r²SCAN": -2.17, "PBEsol": -2.22, "RPBE": -2.36}, "easiest_top_over_the_lowest_state_in_the_perfect_crystal_eV": {"r²SCAN": 0.06, "PBEsol": 0.25, "RPBE": 0.06}, "easiest_direction_less_the_perfect_crystal_eV": {"r²SCAN": 0.26, "PBEsol": 0.3, "RPBE": 0.54}, "agreement": "The methods agree on the sign. In r²SCAN, PBEsol and RPBE the activation energy is higher along the interface. They span 0.28 eV, or 52% of the largest.", "with_the_segregation_energy_counted": {"about": "That difference plus the segregation energy is the change in the activation energy of the flux of Mo, while it's dilute and in equilibrium with the perfect crystal. A strongly bound one soon fills its sites, and then gains less.", "easiest_direction_less_the_perfect_crystal_eV": {"r²SCAN": -1.91, "PBEsol": -1.93, "RPBE": -1.81}, "agreement": "The methods agree on the sign. In r²SCAN, PBEsol and RPBE that flux has a lower activation energy along the interface. They span 0.12 eV, or 6% of the largest."}, "log10_rates": {"about": "The common logarithm of (kT/h) exp(−E/kT), per second, with that activation energy as E. The prefactor is assumed, and entropies and correlation are left out, so it may be off by a few powers of ten.", "at_100_C": {"easiest direction": {"r²SCAN": -17.2, "PBEsol": -20.5, "RPBE": -19.8, "spread": 3.3}, "perfect crystal": {"r²SCAN": -13.7, "PBEsol": -16.4, "RPBE": -12.5, "spread": 3.9}}, "at_400_C": {"easiest direction": {"r²SCAN": -3.5, "PBEsol": -5.3, "RPBE": -5.0, "spread": 1.8}, "perfect crystal": {"r²SCAN": -1.6, "PBEsol": -3.1, "RPBE": -0.9, "spread": 2.2}}}}, "structures": {"of": "Mo in place of Cu, with one Cu vacancy, at the interface, relaxed in r²SCAN", "cell_A": [[7.5849, 4.3791, 0.0], [-7.5849, 4.3791, 0.0], [0.0, 0.0, 23.9352]], "interface_at_z_A": 11.97, "symbols": "Ta Ta Ta N N N Ta Ta Ta N N N Ta Ta Ta N N N Cu Cu Cu Cu Cu Cu Cu Cu Cu Cu Cu Cu N N N Ta Ta Ta N N N Ta Ta Ta N N N N N N Ta Ta Ta N N N Ta Ta Ta N N N N N N Ta Ta Ta N N N Ta Ta Ta N N N Cu Cu Cu Cu Cu Cu Cu Cu Cu Cu Cu Cu Cu Cu Cu Cu Cu Cu Cu Cu Cu Cu Cu Cu Cu Cu Cu Cu Cu Cu Cu Cu Cu Cu Cu Cu Cu Cu Cu Cu Cu Cu Cu Cu Cu Cu Cu Cu Cu Cu Cu Cu Cu Cu Cu Cu Cu Cu Cu Cu Cu Cu Cu Cu Cu Cu Cu Cu Cu Cu Mo", "lowest_form_A": [[-1.68, 2.92, 19.83], [3.37, 0.01, 19.83], [0.84, 1.46, 19.83], [1.68, 2.92, 20.98], [1.68, 0.0, 21.09], [-0.84, 1.46, 21.1], [-4.21, 7.3, 19.83], [0.84, 4.39, 19.83], [-1.69, 5.84, 19.83], [-0.84, 7.3, 20.98], [-0.84, 4.38, 21.09], [-3.37, 5.84, 21.1], [0.85, 7.3, 19.83], [5.9, 4.39, 19.83], [3.37, 5.84, 19.83], [4.21, 7.3, 20.98], [4.21, 4.38, 21.09], [1.68, 5.84, 21.1], [1.68, 2.92, 22.86], [2.97, 0.68, 22.65], [0.45, 0.78, 22.65], [-0.9, 2.92, 22.65], [-0.84, 7.3, 22.86], [0.45, 5.06, 22.65], [-2.08, 5.16, 22.65], [-3.43, 7.3, 22.65], [4.21, 7.3, 22.86], [5.5, 5.06, 22.65], [2.98, 5.16, 22.65], [1.63, 7.3, 22.65], [1.72, 2.83, 12.72], [1.7, -0.07, 12.75], [-0.85, 1.45, 12.79], [-1.67, 2.9, 13.99], [3.38, -0.05, 14.09], [0.82, 1.43, 14.02], [1.69, 2.89, 15.5], [1.69, -0.02, 15.52], [-0.84, 1.44, 15.5], [3.37, 2.9, 16.93], [3.37, -0.02, 16.94], [0.84, 1.44, 16.92], [1.68, 2.91, 18.34], [1.68, -0.01, 18.35], [-0.84, 1.45, 18.34], [-0.84, 7.26, 12.83], [-0.85, 4.37, 12.76], [-3.33, 5.77, 12.77], [-4.2, 7.28, 14.04], [0.85, 4.35, 14.0], [-1.66, 5.81, 14.04], [-0.84, 7.28, 15.5], [-0.83, 4.36, 15.5], [-3.37, 5.82, 15.52], [0.84, 7.28, 16.92], [0.85, 4.36, 16.92], [-1.68, 5.82, 16.93], [-0.84, 7.29, 18.34], [-0.84, 4.37, 18.34], [-3.37, 5.83, 18.35], [4.2, 7.28, 12.86], [4.19, 4.36, 12.78], [1.7, 5.81, 12.77], [0.84, 7.26, 14.02], [5.9, 4.35, 13.97], [3.36, 5.81, 14.01], [4.22, 7.27, 15.52], [4.22, 4.36, 15.5], [1.68, 5.81, 15.5], [5.9, 7.28, 16.92], [5.9, 4.36, 16.92], [3.37, 5.82, 16.93], [4.22, 7.29, 18.34], [4.22, 4.37, 18.34], [1.68, 5.83, 18.34], [2.95, 2.23, 0.84], [4.22, 0.08, 0.83], [1.68, 0.06, 0.77], [0.39, 2.26, 0.84], [-0.85, 1.58, 2.9], [-2.11, 3.78, 2.88], [0.4, 3.78, 2.87], [1.67, 1.58, 2.88], [0.42, 0.92, 4.94], [-0.86, 3.11, 4.94], [1.67, 3.11, 4.93], [2.93, 0.92, 4.95], [1.67, 0.25, 7.01], [0.41, 2.43, 7.0], [2.93, 2.44, 7.01], [4.18, 0.26, 7.01], [0.35, 3.98, 8.98], [1.66, 1.76, 9.12], [-0.83, 1.79, 9.08], [-2.15, 3.98, 9.04], [1.61, 3.45, 10.88], [-0.88, 3.31, 11.1], [0.42, 6.61, 0.84], [1.69, 4.46, 0.83], [-0.85, 4.44, 0.77], [-2.14, 6.64, 0.84], [-3.39, 5.97, 2.9], [-4.64, 8.16, 2.87], [-2.12, 8.16, 2.87], [-0.86, 5.96, 2.88], [-2.13, 5.3, 4.93], [-3.39, 7.49, 4.93], [-0.86, 7.49, 4.94], [0.4, 5.3, 4.92], [-0.88, 4.64, 6.96], [-2.14, 6.81, 7.01], [0.4, 6.81, 7.01], [1.66, 4.64, 6.97], [-2.09, 8.36, 9.0], [-0.88, 6.13, 9.06], [-3.44, 6.18, 9.16], [-4.66, 8.37, 8.98], [-0.87, 7.62, 10.99], [0.38, 5.48, 11.2], [-2.18, 5.5, 11.13], [-3.37, 7.89, 11.0], [5.48, 6.61, 0.84], [6.75, 4.46, 0.83], [4.2, 4.44, 0.77], [2.92, 6.64, 0.84], [1.67, 5.97, 2.9], [0.42, 8.15, 2.88], [2.93, 8.16, 2.88], [4.2, 5.96, 2.88], [2.93, 5.31, 4.93], [1.67, 7.49, 4.96], [4.2, 7.49, 4.94], [5.46, 5.3, 4.94], [4.2, 4.64, 6.97], [2.94, 6.82, 7.04], [5.46, 6.82, 7.01], [6.73, 4.64, 6.98], [2.91, 8.38, 9.11], [4.23, 6.11, 9.1], [1.66, 6.14, 9.11], [0.39, 8.36, 9.03], [4.2, 7.64, 11.01], [5.71, 5.47, 11.16], [2.94, 5.56, 11.2], [1.59, 7.68, 11.05], [2.64, 1.31, 11.74]], "top_of_the_easiest_route_A": [[-1.68, 2.92, 19.83], [3.37, 0.01, 19.83], [0.84, 1.46, 19.83], [1.68, 2.92, 20.98], [1.68, 0.0, 21.09], [-0.84, 1.46, 21.1], [-4.21, 7.3, 19.83], [0.84, 4.39, 19.83], [-1.69, 5.84, 19.83], [-0.84, 7.3, 20.98], [-0.84, 4.38, 21.09], [-3.37, 5.84, 21.1], [0.85, 7.3, 19.83], [5.9, 4.39, 19.83], [3.37, 5.84, 19.83], [4.21, 7.3, 20.98], [4.21, 4.38, 21.09], [1.68, 5.84, 21.1], [1.68, 2.92, 22.86], [2.97, 0.68, 22.65], [0.45, 0.78, 22.65], [-0.9, 2.92, 22.65], [-0.84, 7.3, 22.86], [0.45, 5.06, 22.65], [-2.08, 5.16, 22.65], [-3.43, 7.3, 22.65], [4.21, 7.3, 22.86], [5.5, 5.06, 22.65], [2.98, 5.16, 22.65], [1.63, 7.3, 22.65], [1.78, 2.86, 12.77], [1.68, -0.0, 12.76], [-0.84, 1.48, 12.76], [-1.67, 2.91, 14.01], [3.36, -0.01, 14.01], [0.85, 1.44, 14.01], [1.69, 2.91, 15.5], [1.69, -0.01, 15.5], [-0.84, 1.45, 15.5], [3.38, 2.91, 16.93], [3.38, -0.01, 16.92], [0.85, 1.45, 16.92], [1.69, 2.92, 18.34], [1.69, -0.0, 18.34], [-0.84, 1.46, 18.34], [-0.84, 7.29, 12.85], [-0.85, 4.38, 12.75], [-3.32, 5.84, 12.79], [-4.18, 7.3, 14.06], [0.86, 4.36, 14.0], [-1.66, 5.83, 14.04], [-0.84, 7.29, 15.51], [-0.83, 4.37, 15.5], [-3.36, 5.82, 15.52], [0.85, 7.29, 16.92], [0.85, 4.37, 16.92], [-1.68, 5.83, 16.93], [-0.84, 7.3, 18.34], [-0.84, 4.38, 18.34], [-3.37, 5.84, 18.35], [4.22, 7.31, 12.85], [4.2, 4.36, 12.75], [1.7, 5.82, 12.78], [0.85, 7.28, 14.01], [5.91, 4.37, 13.99], [3.38, 5.82, 14.01], [4.22, 7.29, 15.5], [4.22, 4.38, 15.51], [1.69, 5.82, 15.5], [5.9, 7.29, 16.92], [5.91, 4.38, 16.92], [3.38, 5.83, 16.92], [4.22, 7.3, 18.34], [4.22, 4.38, 18.34], [1.69, 5.84, 18.34], [2.93, 2.2, 0.84], [4.2, 0.05, 0.83], [1.66, 0.03, 0.77], [0.38, 2.22, 0.84], [-0.88, 1.52, 2.9], [-2.14, 3.71, 2.87], [0.38, 3.71, 2.88], [1.64, 1.52, 2.88], [0.36, 0.81, 4.95], [-0.91, 3.0, 4.94], [1.62, 3.01, 4.96], [2.88, 0.82, 4.95], [1.61, 0.12, 7.01], [0.33, 2.29, 7.01], [2.87, 2.31, 7.03], [4.14, 0.11, 6.97], [0.24, 3.82, 8.95], [1.61, 1.62, 9.11], [-0.95, 1.59, 9.16], [-2.22, 3.79, 9.05], [1.17, 3.33, 10.95], [0.39, 0.97, 11.2], [-1.16, 3.0, 11.24], [0.41, 6.58, 0.84], [1.68, 4.43, 0.83], [-0.86, 4.41, 0.77], [-2.15, 6.61, 0.84], [-3.42, 5.9, 2.9], [-4.67, 8.09, 2.88], [-2.15, 8.09, 2.88], [-0.89, 5.89, 2.88], [-2.17, 5.2, 4.92], [-3.44, 7.39, 4.95], [-0.89, 7.39, 4.94], [0.36, 5.2, 4.94], [-0.94, 4.51, 6.96], [-2.17, 6.69, 6.97], [0.36, 6.68, 7.02], [1.61, 4.51, 7.02], [-2.24, 8.14, 9.06], [-0.92, 5.99, 9.05], [-3.42, 5.96, 9.03], [-4.73, 8.16, 9.13], [-0.97, 7.48, 10.99], [0.32, 5.45, 11.27], [-2.12, 5.26, 11.11], [5.46, 6.58, 0.84], [6.74, 4.42, 0.84], [4.19, 4.41, 0.77], [2.91, 6.61, 0.84], [1.65, 5.9, 2.9], [0.39, 8.09, 2.88], [2.91, 8.09, 2.88], [4.17, 5.89, 2.88], [2.89, 5.2, 4.96], [1.63, 7.38, 4.96], [4.16, 7.38, 4.94], [5.42, 5.19, 4.96], [4.13, 4.49, 7.02], [2.88, 6.68, 7.04], [5.41, 6.67, 7.03], [6.66, 4.5, 7.03], [2.84, 8.2, 9.06], [4.12, 5.96, 9.1], [1.61, 5.99, 9.17], [0.34, 8.2, 9.07], [4.03, 7.5, 11.0], [5.33, 5.11, 11.2], [2.88, 5.22, 11.22], [1.6, 7.59, 11.16], [3.2, 2.14, 11.33]]}, "notes_on_the_results": {"doubts": ["For Mo on a site, at the interface: in its lowest form the two sides have sheared by 0.4 Å, which one defect couldn't do to a wide interface, so its energy depends on the cell's coverage.", "For Mo in place of Cu, with one Cu vacancy, at the interface: its highest hop along [-101] moves 10 atoms at once, by 11.1 Å in all, in a cell only 8.8 Å wide, so its barrier may depend on that width.", "For Mo in place of Cu, with one Cu vacancy, at the interface: its highest hop along [1-21] moves 10 atoms at once, by 11.1 Å in all, in a cell only 8.8 Å wide, so its barrier may depend on that width."]}, "run_times": ["search for forms and paths on the learned potential PET-MAD, 16 runs (107 to 147 atoms): 1 to 4,432 s each on 8 vCPUs (AMD EPYC, AMD EPYC 9755, Intel Xeon).", "search for forms and paths on the learned potential PET-MAD, 2 runs (146 to 148 atoms): 1,487 to 4,328 s each on 16 vCPUs (Intel Xeon 6975P-C).", "force constants on the learned potential PET-MAD, from which DFT's optimiser starts, 10 runs (146 to 147 atoms): 47 to 163 s each on 8 vCPUs (AMD EPYC 9755).", "r²SCAN relaxations of forms, paths and saddles in the DFT code, 12 runs (146 to 147 atoms): 21 to 271 s each on one H100.", "r²SCAN single point, with a search for lower electronic states, in the DFT code, 13 runs (107 to 147 atoms): 35 to 69 s each on one H100.", "PBEsol stresses of the perfect crystal, for its lattice, in the DFT code (1 atoms): 4 s on 16 vCPUs (AMD EPYC).", "PBEsol single point, with a search for lower electronic states, in the DFT code, 9 runs (107 to 147 atoms): 24 to 47 s each on one H100.", "RPBE stresses of the perfect crystal, for its lattice, in the DFT code (1 atoms): 5 s on 16 vCPUs (AMD EPYC).", "RPBE single point, with a search for lower electronic states, in the DFT code, 9 runs (107 to 147 atoms): 26 to 36 s each on one H100.", "r²SCAN single point, with a search for lower electronic states, in the DFT code (147 atoms): 881 s on 16 vCPUs (AMD EPYC).", "PBEsol single point, with a search for lower electronic states, in the DFT code (147 atoms): 477 s on 16 vCPUs (AMD EPYC).", "RPBE single point, with a search for lower electronic states, in the DFT code (147 atoms): 590 s on 16 vCPUs (AMD EPYC).", "r²SCAN relaxations of forms, paths and saddles in the DFT code, 8 runs (107 to 108 atoms): 448 to 1,372 s each on 16 vCPUs (AMD EPYC 9755, Intel Xeon 6975P-C, Intel Xeon Platinum 8488C)."]}